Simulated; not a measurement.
{"formula": "RaFe2Se3", "space_group": "Pm", "property": "magnetic ordering temperature, exchange couplings and magnons", "method": {"name": "r²SCAN linear response, with a classical Monte Carlo", "program": "The DFT code and UppASD 6.0.2", "known_error": "On insulators it came within a fifth of the measured ordering temperature for 10 of 16 in our first test, but within a quarter for only 3 of 11 in a second, where it gave 0.5 to 5 times the measured one."}, "notes": ["These values belong to the calculated collinear order, which may well not be the real one, and another order would have others.", "The spins are turned slightly, with all the electrons free to relax, and the energy is mapped on E = −Σ J e·e over pairs of unit vectors, so a positive J favours parallel spins.", "The response is on a k-mesh of 36 points, with 252 empty bands and a smearing of 0.05 eV.", "The model leaves out anisotropy, which can hold a collinear order against a small gain.", "The Curie–Weiss temperature is much rougher than an ordering temperature, and can have the wrong sign where couplings compete.", "A coupling's neighbours are the number of such pairs that an atom of its first site has, on average.", "With the same couplings, quantum spins S would have mean-field and Curie–Weiss temperatures (S + 1)/S times as large as these classical ones.", "For Cr, Mn, Fe and Ni, r²SCAN's couplings are about 1.1 to 1.7 times too strong (judging by Alaei et al., arXiv:2504.15764). Classical spins order too low, which partly hides that in the temperature.", "An element's sites are numbered as they come in the structure.", "The values leave out spin–orbit coupling.", "The remaining notes are on the crystal's structure and ground state.", "The crystal's structure is within 0.1 Å of space group Amm2.", "Nearly all the compounds of Ra from which the hull is built are copies of like elements' compounds, so a missing competing phase is likelier than usual.", "r²SCAN's large moments can open a gap in a chalcogenide or pnictide of Fe, Co or Ni that is really a metal, as FeSe is, though a real gap may also be over twice as wide.", "r²SCAN+rVV10 can choose the wrong magnetic order, or give one to a crystal that really has none."], "caution": "Some of these results are doubtful; see the notes after them.", "values": {"neel_temperature_K": null, "mean_field_temperature_K": 1320, "curie_weiss_temperature_K": 183, "model_keeps_the_order": false, "magnon_bandwidth_meV": null, "mean_spins_with_what_they_induce_μB": {"Fe1": 3.7, "Fe2": 3.69}, "chief_couplings": [{"pair": "Fe2–Fe2", "distance_Å": 2.58, "neighbours": 1, "spins": "parallel", "J_meV": 116.5}, {"pair": "Fe2–Fe2", "distance_Å": 2.91, "neighbours": 1, "spins": "opposed", "J_meV": -89.5}, {"pair": "Fe1–Fe1", "distance_Å": 2.58, "neighbours": 1, "spins": "parallel", "J_meV": 113.1}, {"pair": "Fe1–Fe1", "distance_Å": 2.91, "neighbours": 1, "spins": "opposed", "J_meV": -89.5}, {"pair": "Fe1–Fe2", "distance_Å": 2.6, "neighbours": 1, "spins": "parallel", "J_meV": 100.6}, {"pair": "Fe1–Fe2", "distance_Å": 3.66, "neighbours": 1, "spins": "parallel", "J_meV": -12.1}, {"pair": "Fe1–Fe2", "distance_Å": 3.9, "neighbours": 1, "spins": "opposed", "J_meV": -44.4}, {"pair": "Fe1–Fe2", "distance_Å": 6.37, "neighbours": 2, "spins": "half opposed", "J_meV": -1.5}, {"pair": "Fe1–Fe2", "distance_Å": 6.62, "neighbours": 1, "spins": "opposed", "J_meV": -5.4}]}, "structure": {"cell": {"a": 7.597, "b": 5.484, "c": 7.608, "beta": 105.38}, "sites": [["Ra", "1a", 0, 0, 0], ["Ra", "1b", 0.366, 0.5, 0.633], ["Fe", "2c", 0.5401, 0.2351, 0.1758], ["Fe", "2c", 0.8215, 0.2349, 0.459], ["Se", "1a", 0.0925, 0, 0.4866], ["Se", "1a", 0.5158, 0, 0.9057], ["Se", "1a", 0.5408, 0, 0.4548], ["Se", "1b", 0.2794, 0.5, 0.144], ["Se", "1b", 0.8032, 0.5, 0.1967], ["Se", "1b", 0.8522, 0.5, 0.719]], "relaxed_in": "r²SCAN+rVV10", "starting_structure": "a calculated one, made by putting other elements into a structure from the Materials Project or the Crystallography Open Database, with its cell estimated from like compounds, by learned potentials and a fit to DFT's volumes"}, "ground_state": {"method": "r²SCAN+rVV10", "program": "dft", "energy_above_hull_meV_per_atom": 0, "magnetic_order": "antiferromagnetic"}, "notes_on_the_results": {"notes": ["In this calculation it is an insulator. The moments on Se3 (0.15 μB), Se2 (0.13 μB) and Se1 (0.13 μB) count as induced, and not as spins.", "All of one atom's couplings add up to: Fe1 +333, Fe2 +350 meV. In such a sum each counts as positive where it favours this order. The model fades them out between 7 and 14 Å, and each sum is of the faded ones, though the chief couplings are given whole. In the model, parallel spins lie 147 meV per spin above this order, with the structure held.", "Cooled in UppASD, the model ends in a spiral or canted state, 0.31 meV per spin below this order. That gain is 0.2% of the cooled state's energy. In that state the Fe1–Fe2 pairs at 6.37 Å that are parallel in this order have a mean cosine of −0.21, and the Fe1–Fe1 pairs at 8.03 Å that are parallel in this order have a mean cosine of −0.22.", "In a classical Monte Carlo (UppASD) the cooled state orders at 293 K, against 1320 K in mean field. Since that state isn't the collinear order that was calculated, only the mean-field figure, which is nearly the same for both, is given as a value. Its couplings of over a twentieth of the strongest join the spins only into chains. The Monte Carlo's figure then rests on what little holds the order together, and on the shape of the sample that was simulated, so it isn't given as a value. Whether and where the real crystal orders would also depend on quantum fluctuations and on the anisotropy, which is left out.", "The remaining notes are on the crystal's structure and ground state.", "The crystal's relaxation began in space group Cmcm with 12 atoms in the primitive cell, and didn't keep that symmetry."]}, "run_times": {"this_property": ["r²SCAN single point (24 atoms, 30 k-points, spin-polarised, light settings): 57 s on 16 vCPUs (Intel Xeon).", "r²SCAN single point with exchange couplings (24 atoms, 36 k-points, spin-polarised): 17 min on 32 vCPUs (Intel Xeon).", "UppASD, classical Heisenberg Monte Carlo temperature scan with the model's ground state (8 spins and 592 couplings per cell, supercells of some thousands of spins): 2.1 min on 16 vCPUs (Intel Xeon).", "Together these used 10 vCPU-hours."]}}